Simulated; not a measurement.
{"formula": "CuSe2O5", "space_group": "P2_1/c", "property": "refractive index and optical absorption", "method": {"name": "r²SCAN by independent particles, moved to HSE06's gap, without excitons, local fields, phonons or spin–orbit coupling", "program": "dft", "known_error": "We have no test on magnets, and in our tests on 54 other crystals with direct gaps over 1.2 eV, it missed the refractive index measured below the gap by 3% on average."}, "notes": ["The onsets share the error of HSE06's gap. In our tests on nine magnetic oxides of copper, HSE06's gap was always wider than the measured one, by 1.4 eV on average.", "Coordinates of k are in the reciprocal axes of the conventional cell.", "The remaining notes are on the crystal's structure and ground state.", "r²SCAN can choose the wrong magnetic order, or give one to a crystal that really has none."], "caution": "Some of these results are doubtful; see the notes after them.", "values": {"refractive_index_at_long_wavelengths": 1.9, "electronic_permittivity": 3.63, "refractive_index_at_589_nm": 1.95, "refractive_index_at_589_nm_by_polarisation": {"perpendicular to the ab plane": 1.89, "along a": 1.96, "along b": 1.98}, "birefringence_at_long_wavelengths": 0.08, "birefringence_at_589_nm": 0.087, "abbe_number": 30, "onset_of_direct_absorption_at_1_per_μm_eV": 3.95, "onset_above_band_gap_eV": 0.02, "onset_of_direct_absorption_at_10_per_μm_eV": 4.05, "direct_absorption_at_589_nm_per_μm": 0, "efficiency_of_an_ideal_solar_cell_0.5_μm_thick_by_direct_absorption_percent": 0.0}, "structure": {"cell": {"a": 7.03, "b": 8.84, "c": 7.572, "beta": 108.1}, "sites": [["Cu", "4e", 0.172, 0.0163, 0.204], ["Se", "4e", 0.1649, 0.6884, 0.0296], ["Se", "4e", 0.3819, 0.2049, 0.9292], ["O", "4e", 0.0259, 0.6117, 0.8293], ["O", "4e", 0.1118, 0.6249, 0.4939], ["O", "4e", 0.22, 0.1522, 0.4148], ["O", "4e", 0.392, 0.6846, 0.958], ["O", "4e", 0.3806, 0.1187, 0.1269]], "relaxed_in": "r²SCAN", "starting_structure": "a calculated one from the Open Quantum Materials Database"}, "ground_state": {"method": "r²SCAN", "program": "dft", "energy_above_hull_meV_per_atom": 0, "magnetic_order": "antiferromagnetic"}, "notes_on_the_results": {"notes": ["Every transition is moved up by 2.29 eV, which makes the least direct gap 3.93 eV, as in HSE06. That is also its band gap.", "The transition across r²SCAN's least direct gap, at the zone-boundary point k = (0, 0, 0.5), is forbidden or nearly so: its Kane energy 2|p|²/m is under 0.01 eV. No transition at that point up to 3.0 eV higher has a mean Kane energy of 1 eV.", "The polarisations' onsets lie close together: their spread, from where one reaches 1 per μm to where all do, is 0.05 eV.", "Up to 11 eV, the mean ε₂, smoothed by 0.1 eV, has peaks of 0.96 at 4.2 eV, 1.3 at 5.4 eV and 4.3 at 9.2 eV.", "The shift exceeds the gap that it corrects, so the strength of the absorption near the edge is uncertain. Where that absorption is strong, the index is uncertain too, even at long wavelengths. In a magnet one shift for all transitions is crude, and those within an ion's own shell, which colour many such crystals, are missing.", "The remaining notes are on the crystal's structure and ground state.", "Without a U, the gap in r²SCAN of a compound with moments on an open d shell can be several times too narrow."]}, "run_times": {"this_property": ["HSE06 single point with band energies (32 atoms, 20 k-points, bands at 7 k-points, spin-polarised): 2.5 min on 32 vCPUs (Intel Xeon).", "r²SCAN single point with independent-particle optics (32 atoms, 90 k-points, 258 bands, k·p interpolation between the k-points, spin-polarised): 2.3 min on 16 vCPUs (AMD EPYC).", "r²SCAN single point with independent-particle optics (32 atoms, 90 k-points, 1 k-point for the optics, 46 empty bands, spin-polarised): 2.3 min on 16 vCPUs (AMD EPYC).", "Together these used 2.5 vCPU-hours."]}}